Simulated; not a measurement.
{"formula": "Pd2Bi2Te", "space_group": "Cmc2_1", "property": "band gap", "method": {"name": "HSE06, without phonons or spin–orbit coupling, but for the values that name the coupling", "program": "dft", "known_error": "In our tests HSE06 closed several narrow gaps, of up to 0.3 eV, and an optical one of 0.75 eV. A zero can also be false where the real crystal has a lower symmetry."}, "notes": ["The calculation keeps the crystal's symmetry, so it could miss a gap that needs orbitals or charges to order, or atoms to pair."], "structure": {"cell": {"a": 4.283, "b": 20.166, "c": 5.521}, "sites": [["Pd", "4a", 0, 0.1284, 0], ["Pd", "4a", 0, 0.3264, 0.1899], ["Bi", "4a", 0, 0.2716, 0.7041], ["Bi", "4a", 0, 0.4589, 0.4839], ["Te", "4a", 0, 0.107, 0.4916]], "relaxed_in": "r²SCAN", "starting_structure": "a calculated one from the Alexandria database"}, "values": {"band_gap_eV": 0.0, "band_gap_with_spin_orbit_eV": 0.0}, "ground_state": {"method": "r²SCAN", "program": "dft", "energy_above_hull_meV_per_atom": 88, "band_gap_eV": 0.0, "band_gap_with_spin_orbit_eV": 0.0, "magnetic_order": "none"}, "notes_on_the_results": {"notes": ["When HSE06 is made self-consistent with spin–orbit coupling, there is still no gap."]}, "run_times": {"this_property": ["HSE06 single point with band energies (10 atoms, 100 k-points, bands at 9 k-points): 76 s on 16 vCPUs (Intel Xeon).", "HSE06 single point (10 atoms, 100 k-points): 53 s on 16 vCPUs (Intel Xeon).", "r²SCAN+SOC single point with band energies (10 atoms, 120 k-points, with a search for the band edges over many further k-points): 68 s on 16 vCPUs (Intel Xeon).", "HSE06+SOC single point with band energies (10 atoms, 100 k-points, bands at 4 k-points): 7.8 min on 32 vCPUs (Intel Xeon).", "Together these used 5.0 vCPU-hours."]}}